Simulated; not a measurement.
{"formula": "Co3Cu2Al8", "space_group": "Cmmm", "property": "orbital make-up of the electronic states", "method": {"name": "r²SCAN, with Löwdin's projections of the states", "program": "our DFT code", "known_error": "In our tests on 61 crystals, our DFT code and VASP agreed within 0.05 eV on a centre and 1 point on a share nine times in ten, but another choice of orbitals often changes a share by 10 to 60% of itself, and typically moves a centre by 0.1 eV, or by 0.3 for an early metal's d and 0.7 for a metal's p."}, "notes": ["Our DFT code projects the states on free atoms' orbitals, made orthogonal by Löwdin's method, and our own script averages over energy, so counts and shares are approximate.", "A shell's centre is the mean energy of the middle 80% of its filled states, over all its element's atoms, and its marks are the means around their 10% and 90% points. Its count includes its share of the bonds, so a formally empty shell has one too.", "Energies are from the Fermi level, and states are counted down to −12 eV, or −17 for Al 3p. A shell may have gaps between its marks, so its centre is a mean and needn't be a level. Weight in a distant band can pull a mark far out, and the centre too.", "Densities of states are of both spins, and are converged to about 5%, except beside narrow peaks and in dips. Those at the Fermi level are averaged over about 0.1 eV, so beside a steep edge they take in its tail.", "The rest of the states lies in shells that aren't named, such as most elements' outer s, or in no orbital, as between the atoms. Most metals' empty p shells aren't projected on, so their neighbours' counts and shares take in part of that weight.", "The remaining notes are on the crystal's structure and ground state.", "r²SCAN puts the magnetic metals Cr, Fe and Co too low in energy beside many of their compounds, so one that has been made can seem unstable, most of all where that element is among its competing phases."], "structure": {"cell": {"a": 8.02, "b": 11.348, "c": 4.028}, "sites": [["Co", "2a", 0, 0, 0], ["Co", "4h", 0.2417, 0, 0.5], ["Cu", "4i", 0, 0.2457, 0], ["Al", "4j", 0, 0.1245, 0.5], ["Al", "4j", 0, 0.3834, 0.5], ["Al", "8p", 0.2411, 0.3808, 0]], "relaxed_in": "r²SCAN", "starting_structure": "a calculated one from the Alexandria database"}, "values": {"filled_shells": {"Co 3d": {"electrons_per_atom": 8.1, "centre_eV": -1.71, "lower_mark_eV": -3.5, "upper_mark_eV": -0.7}, "Cu 3d": {"electrons_per_atom": 9.7, "centre_eV": -4.27, "lower_mark_eV": -5.1, "upper_mark_eV": -3.2}, "Al 3p": {"electrons_per_atom": 2.2, "centre_eV": -3.71, "lower_mark_eV": -7.8, "upper_mark_eV": -0.8}}, "states_at_the_fermi_level_per_eV_per_atom": 0.32, "mean_states_per_eV_per_atom_in_ranges_from_the_fermi_level": {"−1.5 to 0 eV": 0.84, "−0.3 to 0 eV": 0.35, "0 to 0.3 eV": 0.31, "0 to 1.5 eV": 0.32}, "shares_at_the_fermi_level_percent": {"Al 3p": 42, "Co 3d": 38, "Cu 3d": 3, "the rest": 17}, "states_at_the_fermi_level_per_eV_per_atom_of_its_element": {"Co 3d": 0.54, "Cu 3d": 0.068, "Al 3p": 0.22}}, "ground_state": {"method": "r²SCAN", "program": "our DFT code", "energy_above_hull_meV_per_atom": 72, "magnetic_order": "none"}, "notes_on_the_results": {"notes": ["Within 1.5 eV of the Fermi level the density of states, per eV and atom and averaged over about 0.1 eV, is highest (1.47) at −1.25 eV. It stays above half of that from −2.28 to −0.83 eV, which reaches beyond those 1.5 eV. Within 1.5 eV of the Fermi level it is lowest (0.21) at the upper end of that range."]}, "run_times": {"this_property": ["Our DFT code, r²SCAN single point with density of states (13 atoms, 324 k-points, 1,600-point k-mesh for the density of states): 24 s on 16 vCPUs (AMD EPYC)."]}}